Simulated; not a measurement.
{"title": "The residual resistivity of RuAl (CsCl type) with Cu on sites of Ru, 2.8 for each 100 of all its sites, which is 6% of its Ru sites", "composition, at.%": {"Ru": 47.2, "Al": 50.0, "Cu": 2.8}, "the perfect crystal": "RuAl (CsCl type), Pm-3m (221)", "series": ["The residual resistivity of RuAl (CsCl type) with Cu on sites of Ru", "The residual resistivity of RuAl (CsCl type) with defects, about 3 for each 100 of all the crystal's sites", "The residual resistivity of aluminides with Cu on sites of the other element, about 3 for each 100 of all the crystal's sites"], "method": "The Kubo–Greenwood formula, summed by our own script on the levels and velocities of plane-wave PAW DFT in VASP 6.6.1, in r²SCAN, PBEsol and LDA, all on structures that PBEsol relaxed at 400 eV on 2×2×2 k-points. Each method has one self-consistent run on each cell, on 8 other inequivalent k-points, at 400 eV, with a Gaussian smearing of 0.1 eV and the PBE PAW datasets Al, Cu and Ru. The runs have no spin, and no moments were tried. A periodic cell conducts perfectly by itself, so each one's conductivity, as a mean over directions, was summed with an added scattering rate η of 0.1 to 0.5 eV (a Lorentzian's half width), and fitted to 1/(ρ + aη) + cη. The result is the cells' mean ρ, and the extrapolation is our own. The atoms are at rest, so it leaves out phonons, as well as grain boundaries, surfaces, spin–orbit coupling and localisation beyond the cell.", "structures found by": "Three supercells of different shapes each had 106 Ru and 106 Al sites. In each, 6 random Ru atoms were replaced by Cu. Each cell was shaken and relaxed on the learned potential PET-MAD, and PBEsol then relaxed its atoms and its cell. The disorder is frozen in, and wasn't annealed. We didn't calculate whether the crystal would hold so much, or would hold it in this form, so a real film may instead have other defects, clusters or a second phase.", "our tests": "We compared about 680 of our results with about 3 defects for each 100 sites, in PBEsol, with the dilute limit by another method and program, which they needn't match exactly. In hosts with ample carriers, about 530 defects with no spin gave a median of 0.99 times that limit, with four fifths between 0.78 and 1.22 times, and all between 0.3 and 2.5. Another 70 weak scatterers, whose limit is under 5 µΩ·cm, gave 0.8 to 2.3 times, and 34 that were run with spin 0.2 to 1.9. In semimetals and other hosts with few carriers, 46 gave 0.1 to 3.3 times. That leaves out the cases that we call unresolved and ten whose guests lay in another place, and no larger amount was compared. The functionals share these errors, so their spread is no bound on them.", "lab check": "This method narrowly passed its lab check on crystals. r²SCAN (or PBEsol, for three with moments) was off by a factor of 1.32 on average, where our limit for passing is 1.35, against the measured residual resistivities of 21 crystals with 2 to 26% of vacancies or solutes. It gave 0.6 to 1.3 times the measured value, but 3.5 times for one nitride whose perfect crystal is unstable. It put in the right order all ten pairs that differ only in amount, and whose measured values differ by over 20%. None had interstitials or exchanged atoms, and none was of NiAl, TiN, Ru, Mo, Rh or Ir.", "results": {"r²SCAN": {"the residual resistivity, in µΩ·cm": 11.7, "the same from each cell alone, µΩ·cm": [12.1, 10.3, 12.7], "the same from η of 0.2 to 0.6 eV, µΩ·cm": 12.7, "the same for the perfect crystal, which should give zero, µΩ·cm": 0.2, "states at the Fermi level, per eV and atom": 0.7, "the perfect crystal's states there": 0.78}, "PBEsol": {"the residual resistivity, in µΩ·cm": 11.8, "the same from each cell alone, µΩ·cm": [12.2, 10.8, 12.5], "the same from η of 0.2 to 0.6 eV, µΩ·cm": 12.9, "the same for the perfect crystal, which should give zero, µΩ·cm": 0.2, "states at the Fermi level, per eV and atom": 0.74, "the perfect crystal's states there": 0.81}, "LDA": {"the residual resistivity, in µΩ·cm": 11.9, "the same from each cell alone, µΩ·cm": [12.2, 10.8, 12.5], "the same from η of 0.2 to 0.6 eV, µΩ·cm": 13.0, "the same for the perfect crystal, which should give zero, µΩ·cm": 0.2, "states at the Fermi level, per eV and atom": 0.74, "the perfect crystal's states there": 0.81}}, "the methods' range, as % of their mean": 2, "the resistivity over the number of defects for each 100 of all the sites, µΩ·cm": {"r²SCAN": 4.1, "PBEsol": 4.2, "LDA": 4.2}, "the relaxed cells, in PBEsol": {"density, g/cm³": 7.93, "the perfect crystal's density, g/cm³": 8.06, "swelling over the perfect crystal with as many sites, % by volume (unsure by 0.5 points or more)": 0.0, "the largest principal strain of any cell against the perfect crystal, at equal volumes, % (unsure by up to 2 points)": 0.2, "rms move of the atoms from their sites, Å": 0.04, "shortest and typical distance from an atom of the first element to the nearest of the second, Å": {"Cu–Cu": [3.07, 4.65], "Cu–Ru": [2.86, 2.9], "Cu–Al": [2.58, 2.61], "Ru–Ru": [2.94, 2.96], "Ru–Al": [2.52, 2.55], "Al–Al": [2.85, 2.93]}}, "the first cell": {"vectors, Å": [[-0.002, -11.911, 5.952], [2.973, -5.958, -11.91], [14.873, 2.981, 2.978]], "atoms, Å": [["Al", 4.45, -10.47, -7.46], ["Al", 4.47, -16.38, -4.47], ["Al", 4.42, -13.44, -4.43], ["Al", 4.47, -13.4, -1.49], ["Al", 4.42, -10.43, -4.43], ["Al", 4.48, -10.43, -1.51], ["Al", 4.43, -10.4, 1.44], ["Al", 4.44, -10.39, 4.49], ["Al", 4.46, -7.35, -7.44], ["Al", 4.42, -7.39, -4.44], ["Al", 4.48, -7.44, -1.51], ["Al", 4.47, -7.45, 1.49], ["Al", 4.51, -7.5, 4.42], ["Al", 4.46, -4.48, -7.44], ["Al", 4.45, -4.46, -4.46], ["Al", 4.47, -4.45, -1.48], ["Al", 4.45, -4.46, 1.51], ["Al", 7.47, -10.41, -7.5], ["Al", 4.43, -13.42, 1.46], ["Al", 4.44, -1.51, -1.44], ["Al", 4.42, -1.51, 1.47], ["Al", 7.41, -16.35, -4.5], ["Al", 7.48, -13.46, -4.42], ["Al", 7.43, -13.41, -1.49], ["Al", 7.48, -10.43, -4.42], ["Al", 7.42, -10.43, -1.51], ["Al", 7.47, -10.4, 1.44], ["Al", 7.46, -10.4, 4.5], ["Al", 7.43, -7.43, -7.45], ["Al", 7.47, -7.39, -4.44], ["Al", 7.42, -7.44, -1.51], ["Al", 7.43, -7.45, 1.48], ["Al", 7.42, -7.45, 4.46], ["Al", 10.39, -13.41, -4.47], ["Al", 7.4, -4.44, -7.41], ["Al", 7.44, -4.45, -4.46], ["Al", 7.43, -4.45, -1.5], ["Al", 7.43, -4.46, 1.49], ["Al", 10.38, -10.42, -7.44], ["Al", 7.47, -13.43, 1.45], ["Al", 7.46, -1.51, -1.46], ["Al", 7.46, -1.51, 1.45], ["Al", 10.42, -7.48, -7.41], ["Al", 7.46, -10.4, 7.4], ["Al", 10.41, -13.41, -1.49], ["Al", 10.38, -10.43, -4.48], ["Al", 10.41, -10.42, -1.5], ["Al", 10.4, -10.42, 1.49], ["Al", 10.4, -10.42, 4.46], ["Al", 10.4, -7.44, -4.48], ["Al", 10.42, -7.44, -1.5], ["Al", 10.4, -7.45, 1.49], ["Al", 10.41, -7.44, 4.46], ["Al", 13.38, -13.39, -4.47], ["Al", 10.46, -4.45, -7.41], ["Al", 10.43, -4.47, -4.47], ["Al", 10.44, -4.46, -1.5], ["Al", 10.4, -4.48, 1.49], ["Al", 10.4, -4.47, 4.47], ["Al", 10.41, -1.49, -4.46], ["Al", 10.42, -1.48, -1.5], ["Al", 10.4, -1.48, 1.5], ["Al", 13.38, -7.45, -7.44], ["Al", 10.4, 1.49, 1.5], ["Al", 13.39, -13.4, -1.48], ["Al", 13.39, -10.42, -4.47], ["Al", 13.38, -10.42, -1.49], ["Al", 13.39, -10.43, 1.49], ["Al", 13.38, -10.43, 4.47], ["Al", 13.4, -7.44, -4.47], ["Al", 13.39, -7.44, -1.5], ["Al", 13.39, -7.45, 1.49], ["Al", 13.38, -7.45, 4.46], ["Al", 13.38, -7.44, 7.44], ["Al", 13.39, -4.47, -7.43], ["Al", 13.38, -4.51, -4.5], ["Al", 13.36, -4.5, -1.46], ["Al", 13.39, -4.46, 1.48], ["Al", 13.38, -4.46, 4.46], ["Al", 16.36, -10.41, -4.47], ["Al", 13.36, -1.45, -4.49], ["Al", 13.35, -1.45, -1.45], ["Al", 13.39, -1.48, 1.5], ["Al", 13.35, -1.52, 4.43], ["Al", 13.39, 1.49, 1.51], ["Al", 16.32, -4.43, -7.47], ["Al", 16.35, -13.41, -1.49], ["Al", 16.37, -10.42, -1.49], ["Al", 16.35, -10.43, 1.5], ["Al", 1.49, -13.41, 1.49], ["Al", 16.35, -7.47, -4.43], ["Al", 16.38, -7.44, -1.51], ["Al", 1.48, -10.43, -1.49], ["Al", 1.49, -10.43, 1.48], ["Al", 1.49, -10.42, 4.46], ["Al", 16.37, -4.47, -4.46], ["Al", 16.4, -4.5, -1.47], ["Al", 1.47, -7.44, -1.5], ["Al", 1.49, -7.44, 1.49], ["Al", 4.41, -13.43, -7.5], ["Al", 16.38, -1.47, -4.49], ["Al", 1.51, -4.43, -4.43], ["Al", 1.47, -4.46, -1.48], ["Al", 1.52, -4.51, 1.48], ["Al", 1.49, -1.48, -1.47], ["Al", 4.5, -7.41, -10.44], ["Cu", 2.98, -8.93, -8.94], ["Cu", 5.96, -11.97, -5.94], ["Cu", 5.95, -11.91, 2.97], ["Cu", 5.93, -8.9, -5.95], ["Cu", 8.93, -5.95, -8.95], ["Cu", 14.87, -2.97, -2.96], ["Ru", 17.83, -8.9, -5.97], ["Ru", 2.97, -17.87, -5.95], ["Ru", 2.97, -14.89, -5.96], ["Ru", 2.97, -14.9, -2.97], ["Ru", 3.03, -11.92, -5.96], ["Ru", 2.96, -11.92, -2.97], ["Ru", 2.97, -11.91, -0.01], ["Ru", 3.02, -11.91, 2.97], ["Ru", 3.06, -8.93, -6.01], ["Ru", 2.98, -8.94, -2.97], ["Ru", 2.96, -8.92, -0.03], ["Ru", 2.97, -8.94, 2.97], ["Ru", 2.97, -5.99, -8.95], ["Ru", 2.93, -5.95, -5.95], ["Ru", 2.96, -5.94, -2.96], ["Ru", 2.99, -5.96, -0.01], ["Ru", 2.98, -5.96, 3.04], ["Ru", 2.96, -2.99, -5.96], ["Ru", 2.98, -2.96, -2.95], ["Ru", 2.95, -2.99, 0.02], ["Ru", 2.99, 0.01, -0.01], ["Ru", 5.93, -14.83, -5.97], ["Ru", 5.95, -14.9, -2.98], ["Ru", 5.95, -11.91, -3.04], ["Ru", 5.95, -11.92, 0.03], ["Ru", 5.88, -8.93, -8.86], ["Ru", 5.95, -8.92, -3.06], ["Ru", 5.95, -8.94, -0.02], ["Ru", 5.96, -9.0, 2.95], ["Ru", 5.95, -8.94, 5.95], ["Ru", 6.0, -5.95, -8.93], ["Ru", 5.95, -5.97, -5.94], ["Ru", 5.95, -5.94, -2.98], ["Ru", 5.95, -5.95, 0.0], ["Ru", 5.96, -5.96, 2.96], ["Ru", 5.94, -2.97, -5.94], ["Ru", 5.95, -2.92, -2.98], ["Ru", 5.95, -2.97, 0.01], ["Ru", 5.94, -2.92, 2.97], ["Ru", 5.95, 0.0, 0.0], ["Ru", 8.94, -14.96, -2.96], ["Ru", 8.85, -11.92, -5.96], ["Ru", 8.93, -11.93, -2.97], ["Ru", 8.92, -11.91, -0.01], ["Ru", 8.87, -11.91, 2.97], ["Ru", 8.85, -8.93, -5.96], ["Ru", 8.93, -8.93, -2.97], ["Ru", 8.93, -8.92, -0.02], ["Ru", 8.92, -8.93, 2.98], ["Ru", 8.94, -8.91, 5.95], ["Ru", 8.92, -5.95, -5.99], ["Ru", 8.94, -5.94, -2.97], ["Ru", 8.92, -5.95, -0.01], ["Ru", 8.91, -5.96, 2.98], ["Ru", 8.94, -2.99, -5.96], ["Ru", 8.93, -2.97, -2.97], ["Ru", 8.95, -3.0, -0.01], ["Ru", 8.91, -2.98, 2.98], ["Ru", 8.92, 0.0, 0.0], ["Ru", 11.9, -14.89, -2.98], ["Ru", 11.88, -11.91, -5.96], ["Ru", 11.89, -11.91, -2.98], ["Ru", 11.88, -11.9, -0.01], ["Ru", 11.89, -11.91, 2.97], ["Ru", 11.9, -8.95, -5.94], ["Ru", 11.9, -8.93, -2.99], ["Ru", 11.9, -8.93, 0.0], ["Ru", 11.9, -8.93, 2.97], ["Ru", 11.9, -8.94, 5.96], ["Ru", 11.85, -5.96, -8.93], ["Ru", 11.89, -5.97, -5.96], ["Ru", 11.91, -5.96, -2.98], ["Ru", 11.89, -5.97, 0.01], ["Ru", 11.9, -5.95, 2.97], ["Ru", 11.9, -5.95, 5.95], ["Ru", 11.92, -2.97, -5.94], ["Ru", 11.95, -2.98, -2.98], ["Ru", 11.9, -2.97, 0.01], ["Ru", 11.88, -2.99, 2.96], ["Ru", 11.88, 0.01, 0.02], ["Ru", 11.89, 0.0, 2.98], ["Ru", 14.86, -14.88, -2.99], ["Ru", 14.87, -11.91, -2.98], ["Ru", 14.87, -11.91, 0.0], ["Ru", 14.87, -11.95, 2.99], ["Ru", 14.87, -8.93, -5.95], ["Ru", 14.87, -8.94, -2.97], ["Ru", 14.87, -8.93, -0.01], ["Ru", 14.87, -8.94, 2.98], ["Ru", 14.87, -8.93, 5.95], ["Ru", 14.93, -5.96, -5.95], ["Ru", 14.9, -5.91, -2.98], ["Ru", 14.88, -5.96, -0.01], ["Ru", 14.87, -5.96, 2.98], ["Ru", 14.86, -5.97, 5.93], ["Ru", 14.87, -2.98, -5.91], ["Ru", 14.87, -2.97, -0.05], ["Ru", 14.87, -2.98, 2.98], ["Ru", 14.87, 0.01, 0.01], ["Ru", 14.87, 0.01, 3.04]]}, "run_times": ["relaxations with the learned potential PET-MAD, and not DFT, 4 runs (212 atoms): 23 to 32 s each on 4 vCPUs (AMD EPYC, Intel Xeon).", "PBEsol relaxation, in VASP, 4 runs (212 atoms): 563 to 2,218 s each on 32 vCPUs (AMD EPYC, Intel Xeon).", "r²SCAN single point with optical matrix elements, in VASP, 6 runs (212 atoms): 1,900 to 4,481 s each on 32 vCPUs (AMD EPYC).", "PBEsol single point with optical matrix elements, in VASP, 6 runs (212 atoms): 965 to 2,123 s each on 32 vCPUs (AMD EPYC, Intel Xeon).", "LDA single point with optical matrix elements, in VASP, 6 runs (212 atoms): 1,950 to 3,399 s each on 32 vCPUs (AMD EPYC, Intel Xeon)."]}